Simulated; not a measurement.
{"formula": "SiSeS", "space_group": "Cmmm", "property": "phonon spectrum", "method": {"name": "harmonic phonons by finite displacements in r²SCAN+rVV10", "program": "The DFT code for the forces and phonopy 4.13 for the interpolation, with our own scripts for the force constants and sums", "known_error": "In our tests of r²SCAN on insulators without moments, the highest optical frequency at Γ, without any longitudinal shift, was typically 1.3% from the measured one (91 crystals) and the entropy at 298 K 1.2% (62), with nine in ten within about 6 and 4%, but one soft polar mode was 30% too low."}, "notes": ["The force constants are from frozen waves at 9 distinct wavevectors, on a superlattice that is at least 13 Å across.", "The LO–TO splitting is from Born charges and ε∞ found by perturbation theory with r²SCAN.", "The optical frequencies at Γ are without the shift of the longitudinal modes.", "The sums over the modes are given whether or not the crystal survives to each temperature, and leave out anharmonicity and thermal expansion.", "An instability between the calculated wavevectors could be missed, as could a weak one to a uniform strain.", "The Debye temperature is that of a Debye spectrum with the same mean frequency, and can lie far from the usual one, which rests on the sound waves.", "The dispersion's lines are in the reciprocal axes of the conventional cell, and run from Γ up to the wave that doubles the primitive cell. A point with * is interpolated, which is least sure for the lowest branches, and can make a real mode imaginary. At ζ = 0 the longitudinal modes have their shift for that direction.", "Wavevectors q are in the reciprocal axes of the conventional cell.", "The remaining notes are on the crystal's structure and ground state.", "The gap in r²SCAN+rVV10 is typically 20 to 30% too narrow, by our tests."], "values": {"has_imaginary_modes": false, "highest_frequency_cm-1": 606, "optical_frequencies_at_gamma_cm-1": [40, 72, 72, 129, 147, 153, 178, 294, 346, 357, 390, 435, 540, 589, 597], "highest_longitudinal_frequency_at_gamma_cm-1": 606, "frequencies_at_zone_boundary_cm-1": {"q = (1/2, 1/2, 0)": [19, 21, 42, 51, 70, 79, 129, 146, 155, 180, 294, 345, 356, 391, 434, 548, 594, 601], "q = (1, 0, 0)": [30, 43, 51, 58, 72, 82, 129, 146, 158, 181, 292, 344, 354, 392, 433, 557, 590, 601], "q = (0, 0, 1/2)": [61, 85, 98, 115, 139, 167, 176, 182, 191, 222, 275, 362, 420, 437, 438, 443, 540, 569], "q = (1/2, 1/2, 1/2)": [66, 80, 97, 112, 135, 168, 169, 184, 191, 224, 276, 363, 432, 436, 437, 442, 541, 575], "q = (1, 0, 1/2)": [69, 72, 98, 105, 132, 163, 167, 184, 190, 227, 278, 365, 436, 440, 441, 441, 542, 582]}, "dispersion_cm-1": {"(ζ, 0, 0)": {"ζ = 0": [0, 0, 0, 40, 72, 73, 129, 147, 153, 178, 294, 346, 357, 390, 435, 579, 589, 597], "ζ = 1/4*": [12, 17, 20, 43, 72, 74, 130, 147, 155, 178, 294, 346, 356, 391, 434, 573, 594, 596], "ζ = 1/2*": [21, 31, 37, 50, 72, 77, 130, 146, 157, 179, 293, 345, 355, 392, 433, 564, 594, 599], "ζ = 3/4*": [28, 40, 47, 56, 72, 80, 129, 146, 158, 180, 292, 344, 355, 392, 433, 559, 591, 601], "ζ = 1": [30, 43, 51, 58, 72, 82, 129, 146, 158, 181, 292, 344, 354, 392, 433, 557, 590, 601]}, "(0, ζ, 0)": {"ζ = 0": [0, 0, 0, 40, 72, 73, 129, 147, 153, 178, 294, 346, 357, 390, 435, 540, 589, 606], "ζ = 1/4*": [11, 18, 22, 40, 72, 74, 129, 147, 153, 177, 294, 345, 356, 390, 435, 541, 588, 605], "ζ = 1/2*": [20, 28, 41, 46, 72, 77, 128, 146, 155, 177, 294, 345, 356, 390, 434, 546, 588, 603], "ζ = 3/4*": [28, 37, 50, 53, 72, 80, 129, 146, 157, 179, 293, 344, 355, 391, 434, 553, 590, 601], "ζ = 1": [30, 43, 51, 58, 72, 82, 129, 146, 158, 181, 292, 344, 354, 392, 433, 557, 590, 601]}, "(0, 0, ζ)": {"ζ = 0": [0, 0, 0, 40, 72, 73, 129, 147, 153, 178, 294, 346, 390, 424, 435, 540, 589, 597], "ζ = 1/8*": [12, 26, 48, 74, 98, 109, 126, 148, 169, 176, 288, 359, 386, 427, 435, 519, 578, 591], "ζ = 1/4": [34, 65, 66, 110, 123, 145, 155, 160, 173, 198, 276, 374, 383, 432, 435, 480, 558, 579], "ζ = 3/8*": [54, 80, 101, 101, 137, 169, 172, 174, 182, 217, 272, 365, 406, 436, 436, 454, 544, 571], "ζ = 1/2": [61, 85, 98, 115, 139, 167, 176, 182, 191, 222, 275, 362, 420, 437, 438, 443, 540, 569]}}, "density_of_states": {"bin_width_cm-1": 40, "percent_of_modes": [3, 13, 10, 11, 15, 3, 3, 2, 2, 9, 11, 3, 1, 5, 8, 0]}, "mean_frequency_cm-1": 263, "mean_frequency_by_element_cm-1": {"Si": 378, "Se": 144, "S": 266}, "debye_temperature_of_the_mean_frequency_K": 504, "widest_gap_cm-1": 50, "branch_groups": [{"branches": 10, "range_cm-1": [0, 227], "kinetic_energy_percent": {"Se": 51, "S": 34, "Si": 15}}, {"branches": 1, "range_cm-1": [272, 294], "kinetic_energy_percent": {"S": 48, "Se": 42}}, {"branches": 7, "range_cm-1": [344, 606], "kinetic_energy_percent": {"Si": 63, "S": 30}}], "zero_point_energy_meV_per_atom": 48.9, "vibrational_free_energy_meV_per_atom": {"50 K": 48, "100 K": 44, "200 K": 28, "298 K": 3, "600 K": -113, "1000 K": -324}, "vibrational_entropy_J_per_K_mol_atoms": {"50 K": 4.0, "100 K": 10.2, "200 K": 20.5, "298 K": 28.4, "600 K": 44.3, "1000 K": 56.6}, "isochoric_heat_capacity_J_per_K_mol_atoms": {"50 K": 6.2, "100 K": 11.8, "200 K": 18.1, "298 K": 21.1, "600 K": 23.8, "1000 K": 24.5}, "isochoric_specific_heat_at_298_K_J_per_g_K": 0.455, "mean_on_site_force_constant_N_per_m": {"Si": 283, "Se": 144, "S": 186}, "rms_displacement_along_one_axis_at_298_K_Å": {"Si": 0.129, "Se": 0.143, "S": 0.143}, "rms_displacement_along_one_axis_at_0_K_Å": {"Si": 0.052, "Se": 0.049, "S": 0.058}, "rms_displacement_by_axis_at_298_K_Å": {"Si": {"a": 0.127, "b": 0.155, "c": 0.1}, "Se": {"a": 0.123, "b": 0.187, "c": 0.105}, "S": {"a": 0.141, "b": 0.147, "c": 0.139}}}, "structure": {"cell": {"a": 9.968, "b": 8.499, "c": 3.508}, "sites": [["Si", "4g", 0.139, 0, 0], ["Se", "4h", 0.2869, 0, 0.5], ["S", "4i", 0, 0.1907, 0]], "relaxed_in": "r²SCAN+rVV10", "starting_structure": "a calculated one from the Alexandria database"}, "ground_state": {"method": "r²SCAN+rVV10", "program": "dft", "energy_above_hull_meV_per_atom": 16, "magnetic_order": "none"}, "notes_on_the_results": {"notes": ["The zone's boundary is listed only where a wave doubles the cell. The softest mode there has 54% of its kinetic energy on Se, 24% on S and 21% on Si."]}, "run_times": {"this_property": ["r²SCAN+rVV10 single point (6 atoms, 256 k-points): 14 s on 4 vCPUs (AMD EPYC).", "r²SCAN+rVV10 single point, 37 runs: from 8 s (6 atoms, 256 k-points) to 26 s (24 atoms, 64 k-points) on 16 vCPUs, summing to 9.8 min.", "r²SCAN DFPT permittivity and Born charges with their ground state (6 atoms, 96 k-points, 324-point k-mesh for the density and further k-points of its own for the field's response): 57 s on 4 vCPUs (AMD EPYC).", "phonopy, phonon spectrum and thermal properties from given force constants (6 atoms): 3 s on 4 vCPUs (AMD EPYC).", "phonopy, phonon density of states from given force constants (6 atoms): 2 s on 4 vCPUs (AMD EPYC).", "phonopy, phonon dispersion from given force constants (6 atoms): 2 s on 4 vCPUs (AMD EPYC).", "Together these used 2.7 vCPU-hours."]}}